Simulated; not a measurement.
{"material": "amorphous Ta₆₄Si₂₃Hf₁₃ oxide", "nominal_atomic_percent": {"Hf": 3.92, "O": 69.88, "Si": 6.93, "Ta": 19.28}, "how_its_cells_were_made": "The learned potential PET-MAD-S 1.6 cooled 6 melts of about 102 atoms (starting temperature 4300 to 4400 K) at 94 to 97 K/ps, with its pressure corrected to DFT's, to 45% of their starting temperature, and then to 300 K in a few ps. VASP, in r²SCAN+rVV10 without spin, then relaxed each glass's atoms and volume at 0 K. Springs kept the hot anions from pairing. So fast a quench leaves more disorder than a real glass has, and the composition may really crystallise or unmix.", "cell": "Number 2 of 6. One cell's values scatter about the glass's.", "atoms_in_the_cell": {"Hf": 4, "O": 72, "Si": 7, "Ta": 20}, "structure": {"method": "A learned potential's quench, last relaxed in r²SCAN+rVV10 by our DFT code.", "cubic_cell_side_angstrom": 11.066, "positions_angstrom": {"Hf": [[10.69, 4.86, 3.33], [7.01, 10.9, 7.17], [8.82, 3.15, 5.93], [6.51, 1.45, 2.01]], "O": [[2.19, 5.87, 8.8], [7.95, 9.02, 6.47], [8.65, 4.83, 4.51], [8.23, 1.24, 5.47], [10.38, 2.03, 7.0], [8.21, 4.64, 10.88], [1.17, 5.73, 4.48], [4.38, 6.08, 10.44], [1.14, 7.87, 7.06], [7.93, 9.44, 0.37], [6.89, 6.48, 6.09], [8.32, 1.34, 2.79], [1.6, 2.19, 5.47], [10.51, 0.96, 4.12], [9.44, 1.51, 10.39], [3.71, 8.07, 8.38], [0.52, 5.04, 7.17], [0.52, 2.72, 8.92], [5.69, 2.03, 3.74], [1.49, 0.16, 2.51], [2.07, 9.59, 9.93], [3.75, 6.25, 6.18], [7.01, 0.91, 0.03], [1.91, 10.58, 5.07], [3.05, 2.13, 3.38], [9.62, 7.23, 7.71], [0.37, 7.34, 10.19], [7.22, 9.82, 9.05], [8.7, 0.4, 8.27], [8.99, 7.52, 4.5], [4.12, 1.29, 5.76], [6.17, 7.53, 8.68], [6.74, 3.51, 1.48], [1.41, 8.32, 3.9], [8.47, 3.16, 7.93], [10.19, 5.28, 9.36], [2.61, 2.87, 7.78], [1.05, 0.76, 10.39], [2.73, 10.19, 7.33], [5.92, 10.29, 5.24], [8.53, 10.12, 4.08], [8.25, 7.16, 10.08], [0.34, 10.81, 7.87], [4.43, 4.97, 1.65], [6.27, 1.62, 7.79], [4.69, 1.95, 1.09], [3.61, 0.75, 9.4], [5.02, 9.41, 10.39], [0.75, 3.33, 2.78], [5.9, 5.36, 4.05], [10.64, 3.7, 5.22], [3.9, 8.82, 2.26], [0.0, 6.46, 1.81], [7.79, 5.92, 2.11], [9.41, 3.94, 2.08], [5.83, 7.51, 0.91], [5.1, 10.28, 7.57], [5.12, 4.85, 7.8], [6.72, 3.77, 6.18], [3.11, 3.44, 10.59], [0.71, 9.13, 0.95], [3.96, 10.82, 3.75], [6.45, 7.92, 3.68], [7.71, 5.41, 8.39], [3.53, 6.53, 3.28], [4.09, 3.71, 5.14], [10.28, 10.23, 10.1], [5.92, 3.51, 9.91], [6.28, 10.51, 2.25], [3.72, 8.72, 4.95], [10.39, 9.47, 5.67], [2.35, 7.1, 0.8]], "Si": [[4.26, 2.23, 4.42], [8.08, 4.45, 1.4], [8.67, 5.61, 9.73], [8.96, 8.99, 5.14], [0.75, 10.16, 10.68], [0.73, 7.42, 0.73], [8.93, 0.64, 4.08]], "Ta": [[0.29, 6.5, 8.43], [7.56, 6.3, 3.93], [3.99, 10.5, 5.87], [6.64, 3.41, 8.15], [2.37, 2.14, 9.5], [8.27, 10.97, 10.29], [3.76, 9.88, 9.1], [5.22, 5.02, 5.75], [0.95, 9.68, 6.56], [0.82, 3.2, 6.86], [4.09, 6.8, 1.37], [7.69, 7.25, 7.58], [2.53, 6.92, 4.74], [5.47, 9.47, 3.48], [10.43, 1.13, 8.87], [6.71, 8.36, 10.5], [1.17, 1.78, 3.66], [2.41, 9.77, 3.23], [4.86, 3.6, 0.41], [3.96, 6.27, 8.65]]}}, "density": {"method": "The volume that VASP's r²SCAN+rVV10 gave after the learned potential's quench.", "known_error": "It was 4% from the measured density (root mean square) in 45 oxide glasses and dense films.", "g_per_cm3": 6.96}, "thermal_conductivity": {"method": "Calculated by the harmonic theory of Allen and Feldman, in r²SCAN+rVV10 without spin, by our plane-wave PAW DFT code. That relaxed the cell's atoms again at its volume, to 0.003 eV/Å, and found its force constants by perturbation theory, at 500 eV and Γ. They were interpolated to 4×4×4 wavevectors, with the long-ranged forces of the Born charges. A mode's diffusivity sums its couplings to the others by the heat flux, and we gave that sum's delta function a Gaussian's standard deviation of 1.2 meV, which is four spacings of the lower half of the modes. The modes have Bose–Einstein statistics, and the structure is frozen at every temperature. Anharmonicity, the long free paths of sound waves, any electrons' heat and a film's interfaces are left out.", "known_error": "It usually reads low, and it failed its check on films. For about 55 bulk oxide glasses at room temperature, it gave a median 0.8 of the measured value, and 0.65 to 1.1 for eight in ten. About a quarter of those were measured as diffusivities, which we multiplied by our own heat capacities. For 19 oxide and nitride films the median was 0.8 too, but that range was 0.5 to 1.6, and it predicted the changes between one laboratory's films no better than assuming none. In–Zn and In–Ga–Zn oxides read 0.45 to 0.75, and no oxide of Hf or Zr could be checked. Other temperatures are nearly unchecked, and the cold values can be much lower still, as Si₃N₄'s was at 100 K.", "cautions": ["Some of these results are doubtful; see the notes after them."], "at_300_k_w_per_m_k": 0.63, "along_x_y_and_z_at_300_k_w_per_m_k": [0.677, 0.654, 0.56], "by_temperature_w_per_m_k": {"100 K": 0.326, "150 K": 0.436, "200 K": 0.518, "250 K": 0.581, "300 K": 0.63, "400 K": 0.698, "500 K": 0.739, "600 K": 0.766}, "notes_on_the_results": {"cautions": ["In this cell, some interpolated modes away from Γ are imaginary, and are left out."]}}, "dielectric_response": {"method": "Perturbation theory in r²SCAN+rVV10 by our DFT code, on a shifted 2×2×2 mesh, with the ions' part from the harmonic modes at Γ. One soft mode can dominate that part in a cell.", "known_error": "These weren't themselves checked against measurements. In 356 oxide cells both constants were a median 2% above those of a method in VASP, whose static constant erred by about 25% against measured oxides. That one was 1.6 to 1.8 times too high for five of nine films with much La or Zr, and only 0.4 to 0.6 of the four highest measured constants, those of Nb₂O₅, SrTa₂O₆, LaLuO₃ and a bismuth borate.", "electronic_dielectric_constant": 3.93, "static_dielectric_constant": 16.5, "mean_born_charges_e": {"Hf": 5.36, "O": -2.27, "Si": 3.86, "Ta": 5.74}}, "run_times": ["r²SCAN+rVV10 relaxation, perturbation theory with a field and Allen–Feldman sums in our DFT code (103 atoms): 684 s on 16 vCPUs (AMD EPYC)."]}